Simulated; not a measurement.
{"formula": "IrPd7Pt4", "space_group": "P-3m1", "property": "Mössbauer parameters", "of": {"nucleus": "193Ir"}, "method": {"name": "r²SCAN", "program": "dft", "known_error": "These runs use the DFT code's usual PAW data, as the ground state did."}, "notes": ["The hyperfine field rests on the calculated magnetic order, leaves out its orbital and dipolar parts, which can be as large, and isn't given as a value. It has hardly been tested at this nucleus, and may be several times off.", "Spin–orbit coupling is left out, which can move the gradients at and beside Ir and Pt. In our tests it moved some heavy elements' by next to nothing, and Bi's in Bi₂Se₃ by over half.", "The gradients are those of the magnetic state, whose order, uneven filling of the orbitals or slight distortion can give a site a gradient or an asymmetry that the structure's symmetry forbids."], "caution": "The crystal's structure or ground state is in some doubt; see the notes after the results.", "structure": {"cell": {"a": 2.757, "c": 27.252}, "sites": [["Ir", "1a", 0, 0, 0], ["Pd", "1b", 0, 0, 0.5], ["Pd", "2c", 0, 0, 0.249], ["Pd", "2d", "1/3", "2/3", 0.0804], ["Pd", "2d", "1/3", "2/3", 0.3319], ["Pt", "2d", "1/3", "2/3", 0.5839], ["Pt", "2d", "1/3", "2/3", 0.8355]], "relaxed_in": "r²SCAN", "starting_structure": "a calculated one from the Alexandria database"}, "values": {"sites": {"Ir": {"isomer_shift_mm_per_s": 0.15, "quadrupole_splitting_mm_per_s": 0.85, "Vzz_1e21_V_per_m2": 5.5, "asymmetry": 0, "Vzz_axis": "along c", "contact_hyperfine_field_T": null}}}, "ground_state": {"method": "r²SCAN", "program": "dft", "energy_above_hull_meV_per_atom": 24, "magnetic_order": "ferromagnetic", "kind_of_order_is_decided_in_this_method": false}, "notes_on_the_results": {"notes": ["The parameters are for atoms at rest. Velocities are for the γ ray of 73 keV. The splitting has the sign of eQVzz, for the ground level's tabulated quadrupole moment Q of +751 mb (Stone, IAEA, INDC(NDS)-0833, 2021).", "At Ir, a coarser mesh of k-points changes the quadrupole splitting by 0.10 mm/s.", "At Ir the calculation gives a contact hyperfine field of +3.4 T, counted as positive along the crystal's net spin moment.", "By Löwdin's projections in the DFT code, Ir's d orbitals hold 7.85 electrons, and dxy + dx²−y² − (dxz + dyz)/2 − dz² is −0.02, with z along the axis of Vzz. These counts move charge from anions to cations, so they compare only between sites with like neighbours, and to about 0.03 electron. A positive imbalance makes Vzz more positive, but uneven p orbitals, which aren't counted, often outweigh it.", "The isomer shift is against Ir metal, from the density at the nucleus by a straight line that is fitted to the measured shifts of 7 sites. So few sites make the known error itself unsure, and five of them are complex ions, which we calculated in salts of our own choice.", "The remaining notes are on the crystal's structure and ground state.", "The magnetic order is undecided, since the lowest states are too close to rank with confidence. DFT often gives a metal weak moments that the real one lacks, so this one's may not be real.", "Spin–orbit coupling takes the ground state's largest spin moment from 0.37 to 0.20 μB."]}, "run_times": {"this_property": ["r²SCAN single point with electric field gradients (12 atoms, 1,152 k-points, spin-polarised): 61 s on 16 vCPUs (Intel Xeon).", "r²SCAN single point with electric field gradients on a coarser k-mesh as a check (12 atoms, 648 k-points, spin-polarised): 5.3 min on 4 vCPUs (Intel Xeon).", "r²SCAN single point (12 atoms, 648 k-points, spin-polarised): 37 s on 16 vCPUs (AMD EPYC).", "Together these used 47 vCPU-minutes."]}}